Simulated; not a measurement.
{"formula": "Rb2S2", "space_group": "Immm", "property": "Bader charges", "method": {"name": "r²SCAN+rVV10, with Bader's analysis of the density", "program": "our DFT code", "known_error": "In our tests on over 100 crystals, our DFT code's and VASP's mean charges of an element differed by 0.01 e in the median, and by about 0.3 e at most, in perchlorates, where our DFT code's match a calculation with all the electrons."}, "notes": ["A Bader charge is not an oxidation state: in a salt it's usually smaller, and in an alloy it also counts how the atoms share the space.", "Our own script averages the atoms' charges, and gives any maximum of the density on a bond between two like atoms of a non-metal or metalloid to those atoms.", "The remaining notes are on the crystal's structure and ground state.", "A real form can lie above another if it is made at high pressure or temperature. DFT can also misrank two forms, as r²SCAN puts rutile above anatase, and hcp Co above bcc.", "The gap in r²SCAN+rVV10 is typically 20 to 30% too narrow, by our tests."], "values": {"mean_charges_e": {"Rb": 0.81, "S": -0.81}, "mean_basin_volumes_Å3": {"Rb": 29.3, "S": 36.7}}, "structure": {"cell": {"a": 4.942, "b": 6.856, "c": 8.585}, "sites": [["Rb", "4i", 0, 0, 0.2729], ["S", "4g", 0, 0.3453, 0]], "relaxed_in": "r²SCAN+rVV10", "starting_structure": "a calculated one from the Materials Project"}, "ground_state": {"method": "r²SCAN+rVV10", "program": "our DFT code", "energy_above_hull_meV_per_atom": 15, "magnetic_order": "none"}, "notes_on_the_results": {"notes": ["The basins leave out 9% of the cell, where the density is under 0.001 electrons per bohr³.", "The remaining notes are on the crystal's structure and ground state.", "The crystal lies 15 meV per atom above another structure of this formula, one built by analogy with a form of RbTe, in space group Pbam."]}, "run_times": {"this_property": ["Our DFT code, r²SCAN+rVV10 single point with Bader charges (4 atoms, 288 k-points): 9 s on 4 vCPUs (AMD EPYC)."]}}